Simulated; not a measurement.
{"formula": "CsBeVSe3", "space_group": "Cmcm", "property": "band gap", "method": {"name": "HSE06, without phonons or spin–orbit coupling", "program": "our DFT code", "known_error": "In our tests on 44 magnetic insulators of 3d metals, HSE06 missed the measured gap, mostly an edge of absorption, by 0.7 eV on average, and was usually too wide."}, "notes": ["HSE06 can open a false gap in a magnetic chalcogenide, pnictide or intermetallic compound of V, Cr, Fe, Co or Ni that is really a metal, or make a real gap far too wide: in one of our tests three times the measured one.", "Coordinates of k are in the reciprocal axes of the conventional cell.", "The remaining notes are on the crystal's structure and ground state.", "r²SCAN+rVV10 can choose the wrong magnetic order, or give one to a crystal that really has none."], "caution": "The crystal's structure or ground state is in some doubt; see the notes after the results.", "values": {"band_gap_eV": 1.25, "gap_type": "indirect", "valence_top_at": "Γ", "conduction_bottom_at": "zone-boundary point k = (0, 1, 0)", "least_direct_gap_eV": 1.29, "least_direct_gap_at": "Γ"}, "structure": {"cell": {"a": 3.72, "b": 15.809, "c": 10.01}, "sites": [["Cs", "4c", 0, 0.2595, 0.25], ["Be", "4c", 0, 0.5347, 0.25], ["V", "4a", 0, 0, 0], ["Se", "4c", 0, 0.9505, 0.25], ["Se", "8f", 0, 0.3928, 0.5587]], "relaxed_in": "r²SCAN+rVV10", "starting_structure": "a calculated one from the Open Quantum Materials Database"}, "ground_state": {"method": "r²SCAN+rVV10", "program": "our DFT code", "energy_above_hull_meV_per_atom": 25, "band_gap_eV": 0.36, "magnetic_order": "antiferromagnetic"}, "repeats": [{"of": "relaxation and ground state", "report": ["VASP relaxed CsBeVSe₃ again in r²SCAN+rVV10, from our DFT code's structure but with its own starting spins, with VASP's own PAW files and energies of the elements. Our DFT code's values are in brackets.", "It has space group Cmcm, with a = 3.727 Å (3.720 Å), b = 15.824 Å (15.809 Å), c = 10.017 Å (10.010 Å), and no atom shifted by more than 0.002 Å within the cell.", "Formation energy: −1.117 eV per atom (−1.117).", "Volume: 24.61 Å³ per atom (24.53).", "Gap in r²SCAN+rVV10: 0.38 eV (0.36).", "Net moment: 0.00 μB per formula unit (0.00).", "Largest site moment: 1.85 μB (1.85).", "Magnetism: antiferromagnetic, with no net moment. Spins are parallel out to 3.73 Å, and opposed in all of the V–V pairs at 5.01 Å and in all at 6.24 Å. The spins form alternating (001) layers, 5.0 Å apart. The pairs that Se bridges at over 140° are V–Se–V at 5.01 Å (145°), all opposed. The moments within atomic spheres, whose radii are about 0.4 of each atom's shortest bond and so grow with it, are V ±1.85, Se2 ±0.04 μB.", "This is the lowest state found from 12 collinear starts. On the structure relaxed from parallel spins, rougher runs with fewer k-points give the states these energies in meV per V, by the share of V–V pairs that are opposed: none at 3.72 Å, all at 5.02 Å and all at 8.13 Å, −12.7; this order (none at 3.72 Å, all at 5.02 Å and none at 8.13 Å), −12.5; none at 3.72 Å, half at 5.02 Å and none at 8.13 Å, −6.2; none at 3.72 Å, half at 5.02 Å and all at 8.13 Å, −5.9; parallel, 0. With each relaxed and with the full k-points, this state lies 12.1 meV per V below parallel spins. The order that is lowest in the list has no final run to set against this one, so the pattern of the opposed spins is in doubt. The list leaves out further states, from −3.0 up.", "VASP gave no result for the gap in HSE06, so that hasn't been repeated."], "run_times": {"this_calculation": ["The learned potential PET-OMat, finite-difference Hessian to precondition DFT's relaxation, 2 runs (12 atoms): 11 s each on 4 vCPUs."]}}], "notes_on_the_results": {"notes": ["The remaining notes are on the crystal's structure and ground state.", "Against the structure on which the magnetic orders were first compared, the lowest one's relaxation strains the crystal by up to 1.4%."]}, "run_times": {"this_property": ["Our DFT code, HSE06 single point with band energies (12 atoms, 24 k-points, bands at 5 k-points, spin-polarised): 87 s on 16 vCPUs (Intel Xeon)."]}}